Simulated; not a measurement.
{"formula": "CaLa2Pd4Ga3", "space_group": "P-4m2", "property": "Bader charges", "method": {"name": "r²SCAN, with Bader's analysis of the density", "program": "our DFT code", "known_error": "In our tests on over 100 crystals, our DFT code's and VASP's mean charges of an element differed by 0.01 e in the median, and by about 0.3 e at most, in perchlorates, where our DFT code's match a calculation with all the electrons."}, "notes": ["Sites are numbered by element in the order of the structure's list, and are given only where an element's atoms differ by 0.05 e or more.", "A Bader charge is not an oxidation state: in a salt it's usually smaller, and in an alloy it also counts how the atoms share the space.", "Our own script averages the atoms' charges, and gives any maximum of the density on a bond between two like atoms of a non-metal or metalloid to those atoms.", "Electrons between the atoms, as in an electride, count as an atom's unless the density has a maximum there."], "structure": {"cell": {"a": 4.318, "c": 11.282}, "sites": [["Ca", "1a", 0, 0, 0], ["La", "2g", 0, 0.5, 0.273], ["Pd", "1c", 0.5, 0.5, 0.5], ["Pd", "1d", 0, 0, 0.5], ["Pd", "2g", 0, 0.5, 0.8421], ["Ga", "1b", 0.5, 0.5, 0], ["Ga", "2g", 0, 0.5, 0.6173]], "relaxed_in": "r²SCAN", "starting_structure": "a calculated one from the Alexandria database"}, "values": {"mean_charges_e": {"Ca": 1.27, "La": 1.56, "Pd": -1.03, "Ga": -0.09}, "charges_of_unlike_sites_e": {"Pd1": -0.79, "Pd2": -0.8, "Pd3": -1.27, "Ga1": -0.44, "Ga2": 0.09}, "mean_basin_volumes_Å3": {"Ca": 13.2, "La": 23.2, "Pd": 23.8, "Ga": 18.6}}, "ground_state": {"method": "r²SCAN", "program": "our DFT code", "energy_above_hull_meV_per_atom": 65, "magnetic_order": "none"}, "run_times": {"this_property": ["Our DFT code, r²SCAN single point with Bader charges (10 atoms, 384 k-points): 54 s on 4 vCPUs (Intel Xeon)."]}}